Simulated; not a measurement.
{"series": "H beside an impurity on one Si site of Si₀.₇₅Ge₀.₂₅ (at Si97) in a stack of Si₀.₇₅Ge₀.₂₅ on Si(001), by the impurity", "what_changes": "the impurity", "about": "These values are gathered from the members' own records, and the series may have further members that aren't given here. A pair of members is compared in the methods that have both. The methods disagree on it if two put it in opposite orders, each by more than any stated margin, and it's otherwise too close to tell if one is within that margin. Signs are counted likewise. A percentage is null where the mean size is within the margin. Agreement between methods doesn't show that they're right.", "quantities": [{"quantity": "the binding energy against the free atoms or radicals, in eV, with the Fermi level at mid-gap in Si₀.₇₅Ge₀.₂₅", "methods_and_checks": ["Plane-wave PAW DFT, with waves that fade out about a cutoff of 510 eV and end at 561, the one k-point (¼, ¼, ¼) and 0.01 eV of Gaussian smearing. The meta-GGA r²SCAN and the screened hybrid HSE06 each relaxed all the atoms, at a fixed lattice. The learned potential PET-MAD proposed the forms. Each defect is in its lowest held charge, and a group such as OH is whole unless a note says otherwise. A layer's band edges are calculated apart, in the same functional on a k-mesh, and lined up by the potential at its inner atoms. They are the bulk material's, and lack a thin layer's confinement, though a monolayer's are those of the lone sheet. A crystal's have r²SCAN's shift from spin–orbit coupling, which nothing else has, and a glass's lie in the tails of its bands. Against 10 measured activation energies of H₂'s reaction with dangling bonds and of the H's loss, with zero-point terms, HSE06 was 0.35 eV off on average (16% of their size). That missed our marks, but beat predicting no change between like cases. The others' mean misses were: HISS 0.36 eV (17%), r²SCAN 0.39 eV (18%). At the Si and Ge of a channel, its barriers counted from H₂ in the gas were on average 0.33 eV too low (21%), and its energies to free an H atom 0.48 eV too high (18%). Some of the measured barriers count from H₂ dissolved in the oxide, which could move that first error by 0.1 eV (6%) either way. Those are all in Si, SiGe, SiC or SiO₂, and no other material's, passivant's or step's energy was checked. r²SCAN's anharmonic X–H stretches were on average 2.6% from 12 measured ones, some of them on free surfaces. That failed our check, as it did no better between like cases than predicting no change. Against 10 measured levels of dangling bonds at Si and SiC under SiO₂, HSE06 was 0.58 eV off on average (28% of the gap). That failed our check, as it did no better between like cases than predicting no change. On Si its +1/0 levels were on average 0.31 eV too low (28%), and its 0/−1 levels 0.13 eV too high (12%). On SiC those of a C adatom over a second-layer C, which may not be the measured centre, were 2.01 eV too high (62%). Against 46 measured levels of main-group defects in bulk crystals, placed in the middle of such stacks' channels, HSE06 gave a value for 43, and was 0.13 eV off on average (7% of the gap). That missed our marks, but beat predicting no change between like cases. Against 24 measured levels of transition metals placed likewise, HSE06 was 0.18 eV off on average (13% of the gap). That passed our check. Against 7 measured valence offsets of heterojunctions, HSE06 was 0.12 eV off on average (23% of their size). That missed our marks, but beat predicting no change between like cases. HSE06's isotropic hyperfine couplings were a median of 22% from 9 measured ones. That missed our marks, but beat predicting no change between like cases. For Si₀.₇₅Ge₀.₂₅ on Si(001), the HSE06 barrier for holes from Si₀.₇₅Ge₀.₂₅ into Si, as a mean over its interfaces, is 0.04 eV (21%) over the median of 4 laboratories' measurements."], "members": [{"member": "B", "note": "At mid-gap HSE06 has the charge −1 when bare, and 0 with the passivant. In HSE06's charge −1 and −2 the passivant isn't bonded to B241, as it is in the rest. A level between the two sorts moves the passivant, which may have a barrier. With the passivant: In HSE06's charge −1 the defect's rebonding has left Ge72 short of a bond, about 4 Å away and 6.1 Å into the Si₀.₇₅Ge₀.₂₅ from interface 1, the (001) interface of Si₀.₇₅Ge₀.₂₅ under Si. A carrier on such an atom counts as staying at the defect, but the place given and the model of the images don't follow it there. ", "HSE06": 1.56, "HISS": 1.7, "r²SCAN": 1.6}, {"member": "C", "HSE06": 1.7, "HISS": 1.81, "r²SCAN": 1.81}, {"member": "In", "note": "At mid-gap HSE06 has the charge −1 when bare, and 0 with the passivant. In HSE06's charge −2 the passivant isn't bonded to In241, as it is in the rest. A level between the two sorts moves the passivant, which may have a barrier. Bare: In HSE06's charge 0 the unpaired carrier is diffuse, with 51% of its spin near the defect and at most 15% on any atom, and the level 0/−1 lies near or past a band edge. So that may be a shallow state which this small cell confines, and whose depth it can't give.", "HSE06": 1.73, "HISS": 1.8, "r²SCAN": 1.75}, {"member": "N", "HSE06": 2.96, "HISS": 3.03, "r²SCAN": 2.96}, {"member": "S", "note": "At mid-gap HSE06 has the charge +1 when bare, and +1 with the passivant. With the passivant: In HSE06's charge 0 the unpaired carrier is diffuse, with 36% of its spin near the defect and at most 8% on any atom, and the level +1/0 lies near or past a band edge. So that may be a shallow state which this small cell confines, and whose depth it can't give.", "HSE06": 2.56, "HISS": 2.65, "r²SCAN": 2.54}], "agreement": {"margin": 0.05, "all methods": {"on_each_member's_sign": {"agree": 5, "disagree": 0}, "on_each_pair's_order": {"agree": 9, "disagree": 0, "too_close_to_tell": 1}}, "HISS against HSE06": {"on_each_member's_sign": {"agree": 5, "disagree": 0}, "on_each_pair's_order": {"agree": 9, "disagree": 0, "too_close_to_tell": 1}, "mean_difference": 0.096, "mean_absolute_difference_as_percent_of_the_mean_size": 4.6, "mean_absolute_difference_in_changes_between_members_as_percent_of_their_mean_size": 4.9}, "r²SCAN against HSE06": {"on_each_member's_sign": {"agree": 5, "disagree": 0}, "on_each_pair's_order": {"agree": 9, "disagree": 0, "too_close_to_tell": 1}, "mean_difference": 0.03, "mean_absolute_difference_as_percent_of_the_mean_size": 1.8, "mean_absolute_difference_in_changes_between_members_as_percent_of_their_mean_size": 8.2}}}, {"quantity": "the energy that passivation takes up, in eV, with atoms exchanged with their elements and the Fermi level at mid-gap in Si₀.₇₅Ge₀.₂₅", "methods_and_checks": ["Plane-wave PAW DFT, with waves that fade out about a cutoff of 510 eV and end at 561, the one k-point (¼, ¼, ¼) and 0.01 eV of Gaussian smearing. The meta-GGA r²SCAN and the screened hybrid HSE06 each relaxed all the atoms, at a fixed lattice. The learned potential PET-MAD proposed the forms. Each defect is in its lowest held charge, and a group such as OH is whole unless a note says otherwise. A layer's band edges are calculated apart, in the same functional on a k-mesh, and lined up by the potential at its inner atoms. They are the bulk material's, and lack a thin layer's confinement, though a monolayer's are those of the lone sheet. A crystal's have r²SCAN's shift from spin–orbit coupling, which nothing else has, and a glass's lie in the tails of its bands. Against 10 measured activation energies of H₂'s reaction with dangling bonds and of the H's loss, with zero-point terms, HSE06 was 0.35 eV off on average (16% of their size). That missed our marks, but beat predicting no change between like cases. The others' mean misses were: HISS 0.36 eV (17%), r²SCAN 0.39 eV (18%). At the Si and Ge of a channel, its barriers counted from H₂ in the gas were on average 0.33 eV too low (21%), and its energies to free an H atom 0.48 eV too high (18%). Some of the measured barriers count from H₂ dissolved in the oxide, which could move that first error by 0.1 eV (6%) either way. Those are all in Si, SiGe, SiC or SiO₂, and no other material's, passivant's or step's energy was checked. r²SCAN's anharmonic X–H stretches were on average 2.6% from 12 measured ones, some of them on free surfaces. That failed our check, as it did no better between like cases than predicting no change. Against 10 measured levels of dangling bonds at Si and SiC under SiO₂, HSE06 was 0.58 eV off on average (28% of the gap). That failed our check, as it did no better between like cases than predicting no change. On Si its +1/0 levels were on average 0.31 eV too low (28%), and its 0/−1 levels 0.13 eV too high (12%). On SiC those of a C adatom over a second-layer C, which may not be the measured centre, were 2.01 eV too high (62%). Against 46 measured levels of main-group defects in bulk crystals, placed in the middle of such stacks' channels, HSE06 gave a value for 43, and was 0.13 eV off on average (7% of the gap). That missed our marks, but beat predicting no change between like cases. Against 24 measured levels of transition metals placed likewise, HSE06 was 0.18 eV off on average (13% of the gap). That passed our check. Against 7 measured valence offsets of heterojunctions, HSE06 was 0.12 eV off on average (23% of their size). That missed our marks, but beat predicting no change between like cases. HSE06's isotropic hyperfine couplings were a median of 22% from 9 measured ones. That missed our marks, but beat predicting no change between like cases. For Si₀.₇₅Ge₀.₂₅ on Si(001), the HSE06 barrier for holes from Si₀.₇₅Ge₀.₂₅ into Si, as a mean over its interfaces, is 0.04 eV (21%) over the median of 4 laboratories' measurements."], "members": [{"member": "B", "note": "At mid-gap HSE06 has the charge −1 when bare, and 0 with the passivant. In HSE06's charge −1 and −2 the passivant isn't bonded to B241, as it is in the rest. A level between the two sorts moves the passivant, which may have a barrier. With the passivant: In HSE06's charge −1 the defect's rebonding has left Ge72 short of a bond, about 4 Å away and 6.1 Å into the Si₀.₇₅Ge₀.₂₅ from interface 1, the (001) interface of Si₀.₇₅Ge₀.₂₅ under Si. A carrier on such an atom counts as staying at the defect, but the place given and the model of the images don't follow it there. ", "HSE06": 0.71, "HISS": 0.56, "r²SCAN": 0.74}, {"member": "C", "HSE06": 0.56, "HISS": 0.45, "r²SCAN": 0.52}, {"member": "In", "note": "At mid-gap HSE06 has the charge −1 when bare, and 0 with the passivant. In HSE06's charge −2 the passivant isn't bonded to In241, as it is in the rest. A level between the two sorts moves the passivant, which may have a barrier. Bare: In HSE06's charge 0 the unpaired carrier is diffuse, with 51% of its spin near the defect and at most 15% on any atom, and the level 0/−1 lies near or past a band edge. So that may be a shallow state which this small cell confines, and whose depth it can't give.", "HSE06": 0.54, "HISS": 0.46, "r²SCAN": 0.59}, {"member": "N", "HSE06": -0.69, "HISS": -0.77, "r²SCAN": -0.62}, {"member": "S", "note": "At mid-gap HSE06 has the charge +1 when bare, and +1 with the passivant. With the passivant: In HSE06's charge 0 the unpaired carrier is diffuse, with 36% of its spin near the defect and at most 8% on any atom, and the level +1/0 lies near or past a band edge. So that may be a shallow state which this small cell confines, and whose depth it can't give.", "HSE06": -0.3, "HISS": -0.38, "r²SCAN": -0.2}], "agreement": {"margin": 0.05, "all methods": {"on_each_member's_sign": {"agree": 5, "disagree": 0}, "on_each_pair's_order": {"agree": 9, "disagree": 0, "too_close_to_tell": 1}}, "HISS against HSE06": {"on_each_member's_sign": {"agree": 5, "disagree": 0}, "on_each_pair's_order": {"agree": 9, "disagree": 0, "too_close_to_tell": 1}, "mean_difference": -0.1, "mean_absolute_difference_as_percent_of_the_mean_size": 17.9, "mean_absolute_difference_in_changes_between_members_as_percent_of_their_mean_size": 4.6}, "r²SCAN against HSE06": {"on_each_member's_sign": {"agree": 5, "disagree": 0}, "on_each_pair's_order": {"agree": 9, "disagree": 0, "too_close_to_tell": 1}, "mean_difference": 0.042, "mean_absolute_difference_as_percent_of_the_mean_size": 10.4, "mean_absolute_difference_in_changes_between_members_as_percent_of_their_mean_size": 8.7}}}, {"quantity": "the level 0/−1 with the passivant, in eV over the valence edge of Si₀.₇₅Ge₀.₂₅", "methods_and_checks": ["Plane-wave PAW DFT, with waves that fade out about a cutoff of 510 eV and end at 561, the one k-point (¼, ¼, ¼) and 0.01 eV of Gaussian smearing. The meta-GGA r²SCAN and the screened hybrid HSE06 each relaxed all the atoms, at a fixed lattice. The learned potential PET-MAD proposed the forms. Each defect is in its lowest held charge, and a group such as OH is whole unless a note says otherwise. A layer's band edges are calculated apart, in the same functional on a k-mesh, and lined up by the potential at its inner atoms. They are the bulk material's, and lack a thin layer's confinement, though a monolayer's are those of the lone sheet. A crystal's have r²SCAN's shift from spin–orbit coupling, which nothing else has, and a glass's lie in the tails of its bands. Against 10 measured activation energies of H₂'s reaction with dangling bonds and of the H's loss, with zero-point terms, HSE06 was 0.35 eV off on average (16% of their size). That missed our marks, but beat predicting no change between like cases. The others' mean misses were: HISS 0.36 eV (17%), r²SCAN 0.39 eV (18%). At the Si and Ge of a channel, its barriers counted from H₂ in the gas were on average 0.33 eV too low (21%), and its energies to free an H atom 0.48 eV too high (18%). Some of the measured barriers count from H₂ dissolved in the oxide, which could move that first error by 0.1 eV (6%) either way. Those are all in Si, SiGe, SiC or SiO₂, and no other material's, passivant's or step's energy was checked. r²SCAN's anharmonic X–H stretches were on average 2.6% from 12 measured ones, some of them on free surfaces. That failed our check, as it did no better between like cases than predicting no change. Against 10 measured levels of dangling bonds at Si and SiC under SiO₂, HSE06 was 0.58 eV off on average (28% of the gap). That failed our check, as it did no better between like cases than predicting no change. On Si its +1/0 levels were on average 0.31 eV too low (28%), and its 0/−1 levels 0.13 eV too high (12%). On SiC those of a C adatom over a second-layer C, which may not be the measured centre, were 2.01 eV too high (62%). Against 46 measured levels of main-group defects in bulk crystals, placed in the middle of such stacks' channels, HSE06 gave a value for 43, and was 0.13 eV off on average (7% of the gap). That missed our marks, but beat predicting no change between like cases. Against 24 measured levels of transition metals placed likewise, HSE06 was 0.18 eV off on average (13% of the gap). That passed our check. Against 7 measured valence offsets of heterojunctions, HSE06 was 0.12 eV off on average (23% of their size). That missed our marks, but beat predicting no change between like cases. HSE06's isotropic hyperfine couplings were a median of 22% from 9 measured ones. That missed our marks, but beat predicting no change between like cases. For Si₀.₇₅Ge₀.₂₅ on Si(001), the HSE06 barrier for holes from Si₀.₇₅Ge₀.₂₅ into Si, as a mean over its interfaces, is 0.04 eV (21%) over the median of 4 laboratories' measurements."], "members": [{"member": "B", "note": "In HSE06 these two charges are never the lowest together. In HSE06's charge −1 and −2 the passivant isn't bonded to B241, as it is in the rest. A level between the two sorts moves the passivant, which may have a barrier. With the passivant: In HSE06's charge −1 the defect's rebonding has left Ge72 short of a bond, about 4 Å away and 6.1 Å into the Si₀.₇₅Ge₀.₂₅ from interface 1, the (001) interface of Si₀.₇₅Ge₀.₂₅ under Si. A carrier on such an atom counts as staying at the defect, but the place given and the model of the images don't follow it there. ", "HSE06": 1.55, "HISS": 1.99, "TASK": 1.57, "r²SCAN": 1.29}, {"member": "C", "HSE06": 0.78, "HISS": 1.06, "TASK": 0.64, "r²SCAN": 0.52}], "agreement": {"margin": 0.05, "HISS against HSE06": {"on_each_member's_sign": {"agree": 2, "disagree": 0}, "on_each_pair's_order": {"agree": 1, "disagree": 0}, "mean_difference": 0.36, "mean_absolute_difference_as_percent_of_the_mean_size": 30.9, "mean_absolute_difference_in_changes_between_members_as_percent_of_their_mean_size": 20.8}, "TASK against HSE06": {"on_each_member's_sign": {"agree": 2, "disagree": 0}, "on_each_pair's_order": {"agree": 1, "disagree": 0}, "mean_difference": -0.06, "mean_absolute_difference_as_percent_of_the_mean_size": 6.9, "mean_absolute_difference_in_changes_between_members_as_percent_of_their_mean_size": 20.8}, "r²SCAN against HSE06": {"on_each_member's_sign": {"agree": 2, "disagree": 0}, "on_each_pair's_order": {"agree": 1, "disagree": 0}, "mean_difference": -0.26, "mean_absolute_difference_as_percent_of_the_mean_size": 22.3, "mean_absolute_difference_in_changes_between_members_as_percent_of_their_mean_size": 0.0}}}, {"quantity": "the level 0/−2 with the passivant, in eV over the valence edge of Si₀.₇₅Ge₀.₂₅", "methods_and_checks": ["Plane-wave PAW DFT, with waves that fade out about a cutoff of 510 eV and end at 561, the one k-point (¼, ¼, ¼) and 0.01 eV of Gaussian smearing. The meta-GGA r²SCAN and the screened hybrid HSE06 each relaxed all the atoms, at a fixed lattice. The learned potential PET-MAD proposed the forms. Each defect is in its lowest held charge, and a group such as OH is whole unless a note says otherwise. A layer's band edges are calculated apart, in the same functional on a k-mesh, and lined up by the potential at its inner atoms. They are the bulk material's, and lack a thin layer's confinement, though a monolayer's are those of the lone sheet. A crystal's have r²SCAN's shift from spin–orbit coupling, which nothing else has, and a glass's lie in the tails of its bands. Against 10 measured activation energies of H₂'s reaction with dangling bonds and of the H's loss, with zero-point terms, HSE06 was 0.35 eV off on average (16% of their size). That missed our marks, but beat predicting no change between like cases. The others' mean misses were: HISS 0.36 eV (17%), r²SCAN 0.39 eV (18%). At the Si and Ge of a channel, its barriers counted from H₂ in the gas were on average 0.33 eV too low (21%), and its energies to free an H atom 0.48 eV too high (18%). Some of the measured barriers count from H₂ dissolved in the oxide, which could move that first error by 0.1 eV (6%) either way. Those are all in Si, SiGe, SiC or SiO₂, and no other material's, passivant's or step's energy was checked. r²SCAN's anharmonic X–H stretches were on average 2.6% from 12 measured ones, some of them on free surfaces. That failed our check, as it did no better between like cases than predicting no change. Against 10 measured levels of dangling bonds at Si and SiC under SiO₂, HSE06 was 0.58 eV off on average (28% of the gap). That failed our check, as it did no better between like cases than predicting no change. On Si its +1/0 levels were on average 0.31 eV too low (28%), and its 0/−1 levels 0.13 eV too high (12%). On SiC those of a C adatom over a second-layer C, which may not be the measured centre, were 2.01 eV too high (62%). Against 46 measured levels of main-group defects in bulk crystals, placed in the middle of such stacks' channels, HSE06 gave a value for 43, and was 0.13 eV off on average (7% of the gap). That missed our marks, but beat predicting no change between like cases. Against 24 measured levels of transition metals placed likewise, HSE06 was 0.18 eV off on average (13% of the gap). That passed our check. Against 7 measured valence offsets of heterojunctions, HSE06 was 0.12 eV off on average (23% of their size). That missed our marks, but beat predicting no change between like cases. HSE06's isotropic hyperfine couplings were a median of 22% from 9 measured ones. That missed our marks, but beat predicting no change between like cases. For Si₀.₇₅Ge₀.₂₅ on Si(001), the HSE06 barrier for holes from Si₀.₇₅Ge₀.₂₅ into Si, as a mean over its interfaces, is 0.04 eV (21%) over the median of 4 laboratories' measurements."], "members": [{"member": "B", "note": "In HSE06's charge −1 and −2 the passivant isn't bonded to B241, as it is in the rest. A level between the two sorts moves the passivant, which may have a barrier. With the passivant: In HSE06's charge −1 the defect's rebonding has left Ge72 short of a bond, about 4 Å away and 6.1 Å into the Si₀.₇₅Ge₀.₂₅ from interface 1, the (001) interface of Si₀.₇₅Ge₀.₂₅ under Si. A carrier on such an atom counts as staying at the defect, but the place given and the model of the images don't follow it there. ", "HSE06": 0.99, "HISS": 1.31, "TASK": 0.92, "r²SCAN": 0.76}, {"member": "In", "note": "In HSE06's charge −2 the passivant isn't bonded to In241, as it is in the rest. A level between the two sorts moves the passivant, which may have a barrier. Bare: In HSE06's charge 0 the unpaired carrier is diffuse, with 51% of its spin near the defect and at most 15% on any atom, and the level 0/−1 lies near or past a band edge. So that may be a shallow state which this small cell confines, and whose depth it can't give.", "HSE06": 1.2, "HISS": 1.49, "TASK": 1.14, "r²SCAN": 0.94}], "agreement": {"margin": 0.05, "HISS against HSE06": {"on_each_member's_sign": {"agree": 2, "disagree": 0}, "on_each_pair's_order": {"agree": 1, "disagree": 0}, "mean_difference": 0.305, "mean_absolute_difference_as_percent_of_the_mean_size": 27.9, "mean_absolute_difference_in_changes_between_members_as_percent_of_their_mean_size": 14.3}, "TASK against HSE06": {"on_each_member's_sign": {"agree": 2, "disagree": 0}, "on_each_pair's_order": {"agree": 1, "disagree": 0}, "mean_difference": -0.065, "mean_absolute_difference_as_percent_of_the_mean_size": 5.9, "mean_absolute_difference_in_changes_between_members_as_percent_of_their_mean_size": 4.8}, "r²SCAN against HSE06": {"on_each_member's_sign": {"agree": 2, "disagree": 0}, "on_each_pair's_order": {"agree": 1, "disagree": 0}, "mean_difference": -0.245, "mean_absolute_difference_as_percent_of_the_mean_size": 22.4, "mean_absolute_difference_in_changes_between_members_as_percent_of_their_mean_size": 14.3}}}, {"quantity": "the level +1/0 with the passivant, in eV over the valence edge of Si₀.₇₅Ge₀.₂₅", "methods_and_checks": ["Plane-wave PAW DFT, with waves that fade out about a cutoff of 510 eV and end at 561, the one k-point (¼, ¼, ¼) and 0.01 eV of Gaussian smearing. The meta-GGA r²SCAN and the screened hybrid HSE06 each relaxed all the atoms, at a fixed lattice. The learned potential PET-MAD proposed the forms. Each defect is in its lowest held charge, and a group such as OH is whole unless a note says otherwise. A layer's band edges are calculated apart, in the same functional on a k-mesh, and lined up by the potential at its inner atoms. They are the bulk material's, and lack a thin layer's confinement, though a monolayer's are those of the lone sheet. A crystal's have r²SCAN's shift from spin–orbit coupling, which nothing else has, and a glass's lie in the tails of its bands. Against 10 measured activation energies of H₂'s reaction with dangling bonds and of the H's loss, with zero-point terms, HSE06 was 0.35 eV off on average (16% of their size). That missed our marks, but beat predicting no change between like cases. The others' mean misses were: HISS 0.36 eV (17%), r²SCAN 0.39 eV (18%). At the Si and Ge of a channel, its barriers counted from H₂ in the gas were on average 0.33 eV too low (21%), and its energies to free an H atom 0.48 eV too high (18%). Some of the measured barriers count from H₂ dissolved in the oxide, which could move that first error by 0.1 eV (6%) either way. Those are all in Si, SiGe, SiC or SiO₂, and no other material's, passivant's or step's energy was checked. r²SCAN's anharmonic X–H stretches were on average 2.6% from 12 measured ones, some of them on free surfaces. That failed our check, as it did no better between like cases than predicting no change. Against 10 measured levels of dangling bonds at Si and SiC under SiO₂, HSE06 was 0.58 eV off on average (28% of the gap). That failed our check, as it did no better between like cases than predicting no change. On Si its +1/0 levels were on average 0.31 eV too low (28%), and its 0/−1 levels 0.13 eV too high (12%). On SiC those of a C adatom over a second-layer C, which may not be the measured centre, were 2.01 eV too high (62%). Against 46 measured levels of main-group defects in bulk crystals, placed in the middle of such stacks' channels, HSE06 gave a value for 43, and was 0.13 eV off on average (7% of the gap). That missed our marks, but beat predicting no change between like cases. Against 24 measured levels of transition metals placed likewise, HSE06 was 0.18 eV off on average (13% of the gap). That passed our check. Against 7 measured valence offsets of heterojunctions, HSE06 was 0.12 eV off on average (23% of their size). That missed our marks, but beat predicting no change between like cases. HSE06's isotropic hyperfine couplings were a median of 22% from 9 measured ones. That missed our marks, but beat predicting no change between like cases. For Si₀.₇₅Ge₀.₂₅ on Si(001), the HSE06 barrier for holes from Si₀.₇₅Ge₀.₂₅ into Si, as a mean over its interfaces, is 0.04 eV (21%) over the median of 4 laboratories' measurements."], "members": [{"member": "C", "HSE06": -0.04, "HISS": 0.04, "TASK": -0.23, "r²SCAN": -0.24}, {"member": "S", "note": "With the passivant: In HSE06's charge 0 the unpaired carrier is diffuse, with 36% of its spin near the defect and at most 8% on any atom, and the level +1/0 lies near or past a band edge. So that may be a shallow state which this small cell confines, and whose depth it can't give.", "HSE06": 0.85, "TASK": 0.75, "r²SCAN": 0.53}], "agreement": {"margin": 0.05, "TASK against HSE06": {"on_each_member's_sign": {"agree": 1, "disagree": 0, "too_close_to_tell": 1}, "on_each_pair's_order": {"agree": 1, "disagree": 0}, "mean_difference": -0.145, "mean_absolute_difference_as_percent_of_the_mean_size": 32.6, "mean_absolute_difference_in_changes_between_members_as_percent_of_their_mean_size": 10.1}, "r²SCAN against HSE06": {"on_each_member's_sign": {"agree": 1, "disagree": 0, "too_close_to_tell": 1}, "on_each_pair's_order": {"agree": 1, "disagree": 0}, "mean_difference": -0.26, "mean_absolute_difference_as_percent_of_the_mean_size": 58.4, "mean_absolute_difference_in_changes_between_members_as_percent_of_their_mean_size": 13.5}}}]}